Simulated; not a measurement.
{"formula": "Pu3Br3F5", "space_group": "P-62m", "property": "plasma frequency and Fermi velocity", "method": {"name": "r²SCAN+U (U = 1 eV on Pu)", "program": "The DFT code and BoltzTraP2 26.3.1", "known_error": "In our tests on 28 metals, its plasma frequencies missed the measured ones by 13% in the median and were mostly too high, most of all in the magnets Fe and FeSn, at 1.7 and 2.6 times the measured."}, "notes": ["BoltzTraP2 interpolated the bands from 189 irreducible k-points. The sums over the Fermi surface are at 300 K, without spin–orbit coupling. The plasma frequency is Drude's, unscreened. All electrons are taken to have one mean free path λ, which isn't calculated. Correlations that make electrons heavier are left out.", "In reality an actinide's 5f bands are much changed by spin–orbit coupling and by correlation, which are left out, so these figures are only a rough guide wherever those bands reach the Fermi level.", "These figures depend on the U, and this method can leave a real Mott insulator metallic.", "These are the figures of the magnetic order that is given, and can change much with that order.", "The remaining notes are on the crystal's structure and ground state.", "The ground state's moments on plutonium are the spins alone, without the orbital moments that spin–orbit coupling brings. The real moments on plutonium, and their order, may be quite different, and in many such metals they vanish.", "r²SCAN+U can choose the wrong magnetic order, or give one to a crystal that really has none."], "caution": "Some of these results are doubtful; see the notes after them.", "structure": {"cell": {"a": 7.37, "c": 5.807}, "sites": [["Pu", "3f", 0.3549, 0, 0], ["Br", "3g", 0.3276, 0, 0.5], ["F", "2c", "1/3", "2/3", 0], ["F", "3f", 0.7151, 0, 0]], "relaxed_in": "r²SCAN+U (U = 1 eV on Pu)", "starting_structure": "a calculated one from the Alexandria database"}, "values": {"plasma_frequency_eV": 0.69, "rms_fermi_velocity_1e5_m_per_s": 0.68, "resistivity_times_mean_free_path_1e-16_ohm_m2": 75.6, "lowest_plasma_frequency_eV": 0.16, "highest_plasma_frequency_eV": 1.18, "resistivity_times_mean_free_path_along_best_axis_1e-16_ohm_m2": 26.7, "resistivity_times_mean_free_path_along_worst_axis_1e-16_ohm_m2": 907, "spin_polarisation_of_current_percent": 100}, "ground_state": {"method": "r²SCAN+U", "program": "dft", "energy_above_hull_meV_per_atom": 89, "magnetic_order": "ferromagnetic", "kind_of_order_is_decided_in_this_method": false}, "notes_on_the_results": {"notes": ["The plasma frequency is 0.16 eV in the ab plane and 1.18 along c, with a root mean square of 0.69.", "The resistivity times λ is 907 × 10⁻¹⁶ Ω m² in the ab plane and 26.7 along c, with a harmonic mean of 75.6.", "The mean plasma frequency is 0.69 eV for the majority spin and 0.00 eV for the minority spin, which add in squares. In these sums the two spins have 0.99 and 0.00 states per eV and atom. With one relaxation time, the current's spin polarisation is 100%, in favour of the majority spin.", "A plasma frequency under 0.2 eV may be mostly the k-mesh's noise.", "Its free electrons move almost only along one direction. Such a metal often opens a gap by a Peierls distortion, which needs a larger cell or less symmetry than the relaxation allows.", "The remaining notes are on the crystal's structure and ground state.", "The magnetic order is undecided, since the lowest states are too close to rank with confidence.", "The crystal comes out as a metal with its U, which suits insulators: a U favours moments, and an order of charges or orbitals that would open a gap can be missed."]}, "run_times": {"this_property": ["r²SCAN+U single point with band energies, 5 runs (11 atoms, 432 k-points, spin-polarised): from 43 s (bands at 84 k-points) to 4.8 min (bands at 189 k-points) on 16 vCPUs, summing to 13 min.", "BoltzTraP2, band interpolation and Boltzmann transport, 3 runs (11 atoms, 3 bands): from 3 s (84 irreducible k-points) to 4 s (40 irreducible k-points) on 4 vCPUs (Intel Xeon), summing to 10 s.", "Together these used 3.4 vCPU-hours."]}}